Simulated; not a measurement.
{"material": "amorphous Mg₀.₆Sr₀.₄O₁ on 4H-SiC", "family": "amorphous insulators on GaN and silicon carbide", "design": {"channel": "4H-SiC", "host": "Mg", "guest": "Sr", "share": 0.4, "nitrogen": 0}, "what": "one periodic stack of amorphous Mg₀.₆Sr₀.₄O₁ and 4H-SiC(0001), with two interfaces", "formula": "Mg33Sr22C120H24O67Si120", "method": "Quenched from the melt with the learned potential PET-MAD, and partly relaxed in r²SCAN with the channel's inner planes held. The barriers use this stack's line-up, HSE06 edges for the channel, and dielectric-dependent PBE0 edges for the vibrating glass. The channel is two mirrored halves, whose backs are capped with hydrogen and face each other across a gap.", "check_against_measurements": {"summary": "Barriers for holes were compared with 18 photoemission values from three groups, mostly of simple oxides on GaN. A change of insulator within one group's values was 0.63 eV off, against 1.03 eV for predicting no change, but among the metal oxides alone it was hardly better than predicting no change. Barriers for electrons failed the same check (1.6 eV off, no better than no change), and oxynitrides, the interface's own dipole and the other properties are unchecked.", "properties": {"barrier for holes": {"bar": "missed, with an error in a change of 0.63 eV, where 0.5 was allowed and predicting no change gives 1.03", "least_change_taken_as_resolved": "0.65 eV"}}, "failed": {"barrier for electrons": "an error in a change of 1.63 eV, against a bar of 0.50 and 1.60 for predicting no change"}}, "known_limit": "Against 12 measured cases on GaN and SiC, ten of this method's conduction edges were within about 0.8 eV, as often high as low. MgO's was about 3 eV too low, and that of an oxide of Al and Ti 1.5 eV too high. So a change in the barrier for electrons between insulators was no better than predicting none.", "caveats": ["By our own rule, a cell is partly crystallised if its cations' strongest Bragg peak is over half a perfect crystal's. Glassy ones have 0.15 to 0.4 of it, and some lie between.", "The hybrid's gaps of these glasses can miss those of real films by about 2 eV either way. Silica's is 9.9 eV against a measured 8.9 (Afanas'ev and Stesmans, 2000), and MgO's barriers on GaN are 2.3 eV for holes and 0.1 for electrons, against a measured 1.2 and 2.8 (Supardan and colleagues, 2019)."], "why_null": "On GaN, this method put the conduction edge about 3 eV too low for MgO, and 1.5 eV too high for an oxide of Al and Ti, so it gives no barrier for electrons for insulators like those.", "quench_ps": 13.8, "partly_crystallised": false, "strongest_bragg_peak_of_the_cations": 0.194, "barriers_ev": {"electrons": null, "holes": 1.536}, "r2scan_gap_at_one_k_point_ev": 0.342, "largest_force_left_ev_angstrom": 0.037, "structure_from_learned_potential": {"lattice_angstrom": [[9.228, 5.328, 0.0], [-9.228, 5.328, 0.0], [0.0, 0.0, 48.287]], "sites_fractional": [["Si", 0.9931, 0.4954, 0.5687], ["Si", 0.167, 0.8355, 0.5684], ["Si", 0.0022, 0.0056, 0.5668], ["Si", 0.1685, 0.3384, 0.5685], ["Si", 0.335, 0.67, 0.5633], ["Si", 0.3336, 0.1693, 0.5678], ["Si", 0.506, 0.5084, 0.5704], ["Si", 0.6679, 0.8368, 0.5693], ["Si", 0.4988, 0.0038, 0.5676], ["Si", 0.668, 0.3369, 0.5706], ["Si", 0.8356, 0.67, 0.5685], ["Si", 0.8337, 0.1666, 0.5678], ["C", 0.1637, 0.6659, 0.5553], ["C", 0.3322, 0.0012, 0.5542], ["C", 0.1695, 0.1728, 0.5542], ["C", 0.3368, 0.5028, 0.5552], ["C", 0.5015, 0.8374, 0.5544], ["C", 0.5023, 0.3386, 0.5563], ["C", 0.6682, 0.6709, 0.5553], ["C", 0.8323, 0.0007, 0.5543], ["C", 0.6674, 0.1698, 0.5553], ["C", 0.832, 0.5012, 0.5549], ["C", 0.0025, 0.8366, 0.5547], ["C", 0.0006, 0.3341, 0.5546], ["Si", 0.1655, 0.6663, 0.5154], ["Si", 0.3328, 0.0003, 0.5155], ["Si", 0.1671, 0.1679, 0.5155], ["Si", 0.3342, 0.4998, 0.5155], ["Si", 0.5008, 0.8343, 0.5151], ["Si", 0.5011, 0.3349, 0.5165], ["Si", 0.667, 0.6672, 0.5162], ["Si", 0.8328, 0.9998, 0.5156], ["Si", 0.6669, 0.1679, 0.516], ["Si", 0.8324, 0.4996, 0.516], ["Si", 0.0004, 0.8339, 0.5157], ["Si", 0.9997, 0.333, 0.5157], ["C", 0.1667, 0.5, 0.5025], ["C", 0.3333, 0.8333, 0.5025], ["C", 0.1667, 1.0, 0.5025], ["C", 0.3333, 0.3333, 0.5025], ["C", 0.5, 0.6667, 0.5025], ["C", 0.5, 0.1667, 0.5025], ["C", 0.6667, 0.5, 0.5025], ["C", 0.8333, 0.8333, 0.5025], ["C", 0.6667, 1.0, 0.5025], ["C", 0.8333, 0.3333, 0.5025], ["C", 0.0, 0.6667, 0.5025], ["C", 0.0, 0.1667, 0.5025], ["Si", 0.1667, 0.5, 0.4632], ["Si", 0.3333, 0.8333, 0.4632], ["Si", 0.1667, 1.0, 0.4632], ["Si", 0.3333, 0.3333, 0.4632], ["Si", 0.5, 0.6667, 0.4632], ["Si", 0.5, 0.1667, 0.4632], ["Si", 0.6667, 0.5, 0.4632], ["Si", 0.8333, 0.8333, 0.4632], ["Si", 0.6667, 1.0, 0.4632], ["Si", 0.8333, 0.3333, 0.4632], ["Si", 0.0, 0.6667, 0.4632], ["Si", 0.0, 0.1667, 0.4632], ["C", 0.1667, 0.6667, 0.4502], ["C", 0.3333, 0.0, 0.4502], ["C", 0.1667, 0.1667, 0.4502], ["C", 0.3333, 0.5, 0.4502], ["C", 0.5, 0.8333, 0.4502], ["C", 0.5, 0.3333, 0.4502], ["C", 0.6667, 0.6667, 0.4502], ["C", 0.8333, 0.0, 0.4502], ["C", 0.6667, 0.1667, 0.4502], ["C", 0.8333, 0.5, 0.4502], ["C", 0.0, 0.8333, 0.4502], ["C", 0.0, 0.3333, 0.4502], ["Si", 0.1667, 0.6667, 0.4111], ["Si", 0.3333, 0.0, 0.4111], ["Si", 0.1667, 0.1667, 0.4111], ["Si", 0.3333, 0.5, 0.4111], ["Si", 0.5, 0.8333, 0.4111], ["Si", 0.5, 0.3333, 0.4111], ["Si", 0.6667, 0.6667, 0.4111], ["Si", 0.8333, 0.0, 0.4111], ["Si", 0.6667, 0.1667, 0.4111], ["Si", 0.8333, 0.5, 0.4111], ["Si", 0.0, 0.8333, 0.4111], ["Si", 0.0, 0.3333, 0.4111], ["C", 1.0, 0.5, 0.3982], ["C", 0.1667, 0.8333, 0.3982], ["C", 0.0, 0.0, 0.3982], ["C", 0.1667, 0.3333, 0.3982], ["C", 0.3333, 0.6667, 0.3982], ["C", 0.3333, 0.1667, 0.3982], ["C", 0.5, 0.5, 0.3982], ["C", 0.6667, 0.8333, 0.3982], ["C", 0.5, 1.0, 0.3982], ["C", 0.6667, 0.3333, 0.3982], ["C", 0.8333, 0.6667, 0.3982], ["C", 0.8333, 0.1667, 0.3982], ["Si", 1.0, 0.5, 0.359], ["Si", 0.1667, 0.8333, 0.359], ["Si", 0.0, 0.0, 0.359], ["Si", 0.1667, 0.3333, 0.359], ["Si", 0.3333, 0.6667, 0.359], ["Si", 0.3333, 0.1667, 0.359], ["Si", 0.5, 0.5, 0.359], ["Si", 0.6667, 0.8333, 0.359], ["Si", 0.5, 1.0, 0.359], ["Si", 0.6667, 0.3333, 0.359], ["Si", 0.8333, 0.6667, 0.359], ["Si", 0.8333, 0.1667, 0.359], ["C", 0.1667, 0.6667, 0.3459], ["C", 0.3333, 0.0, 0.3459], ["C", 0.1667, 0.1667, 0.3459], ["C", 0.3333, 0.5, 0.3459], ["C", 0.5, 0.8333, 0.3459], ["C", 0.5, 0.3333, 0.3459], ["C", 0.6667, 0.6667, 0.3459], ["C", 0.8333, 0.0, 0.3459], ["C", 0.6667, 0.1667, 0.3459], ["C", 0.8333, 0.5, 0.3459], ["C", 0.0, 0.8333, 0.3459], ["C", 0.0, 0.3333, 0.3459], ["H", 0.1667, 0.6667, 0.3237], ["H", 0.3333, 0.0, 0.3237], ["H", 0.1667, 0.1667, 0.3237], ["H", 0.3333, 0.5, 0.3237], ["H", 0.5, 0.8333, 0.3237], ["H", 0.5, 0.3333, 0.3237], ["H", 0.6667, 0.6667, 0.3237], ["H", 0.8333, 0.0, 0.3237], ["H", 0.6667, 0.1667, 0.3237], ["H", 0.8333, 0.5, 0.3237], ["H", 0.0, 0.8333, 0.3237], ["H", 0.0, 0.3333, 0.3237], ["Si", 0.0096, 0.5028, 0.9986], ["Si", 0.1653, 0.8375, 0.9994], ["Si", 0.9953, 0.0021, 0.9975], ["Si", 0.165, 0.3316, 0.0077], ["Si", 0.3331, 0.673, 0.0007], ["Si", 0.3404, 0.1704, 0.9986], ["Si", 0.5005, 0.5054, 0.9992], ["Si", 0.6661, 0.8337, 0.9981], ["Si", 0.4994, 0.0018, 1.0], ["Si", 0.667, 0.3378, 0.0001], ["Si", 0.8337, 0.6714, 0.9994], ["Si", 0.8279, 0.1664, 0.9995], ["C", 0.167, 0.6709, 0.0134], ["C", 0.3337, 0.0024, 0.0132], ["C", 0.1685, 0.1662, 0.0124], ["C", 0.3312, 0.5028, 0.0128], ["C", 0.5014, 0.8359, 0.013], ["C", 0.5005, 0.3389, 0.0132], ["C", 0.6653, 0.6683, 0.0133], ["C", 0.8312, 0.0016, 0.0126], ["C", 0.6645, 0.1687, 0.0136], ["C", 0.8393, 0.5033, 0.012], ["C", 0.9998, 0.8385, 0.0127], ["C", 0.9984, 0.3321, 0.0134], ["Si", 0.1668, 0.668, 0.052], ["Si", 0.3337, 0.0006, 0.0518], ["Si", 0.1668, 0.1652, 0.0524], ["Si", 0.3339, 0.5016, 0.0527], ["Si", 0.5001, 0.8338, 0.0519], ["Si", 0.5005, 0.3344, 0.0518], ["Si", 0.6669, 0.667, 0.0518], ["Si", 0.8324, 0.9993, 0.0514], ["Si", 0.6658, 0.1665, 0.052], ["Si", 0.8348, 0.5011, 0.0513], ["Si", 0.9995, 0.8342, 0.0515], ["Si", 0.9986, 0.3329, 0.0528], ["C", 0.1667, 0.5, 0.0651], ["C", 0.3333, 0.8333, 0.0651], ["C", 0.1667, 1.0, 0.0651], ["C", 0.3333, 0.3333, 0.0651], ["C", 0.5, 0.6667, 0.0651], ["C", 0.5, 0.1667, 0.0651], ["C", 0.6667, 0.5, 0.0651], ["C", 0.8333, 0.8333, 0.0651], ["C", 0.6667, 1.0, 0.0651], ["C", 0.8333, 0.3333, 0.0651], ["C", 0.0, 0.6667, 0.0651], ["C", 0.0, 0.1667, 0.0651], ["Si", 0.1667, 0.5, 0.1043], ["Si", 0.3333, 0.8333, 0.1043], ["Si", 0.1667, 1.0, 0.1043], ["Si", 0.3333, 0.3333, 0.1043], ["Si", 0.5, 0.6667, 0.1043], ["Si", 0.5, 0.1667, 0.1043], ["Si", 0.6667, 0.5, 0.1043], ["Si", 0.8333, 0.8333, 0.1043], ["Si", 0.6667, 1.0, 0.1043], ["Si", 0.8333, 0.3333, 0.1043], ["Si", 0.0, 0.6667, 0.1043], ["Si", 0.0, 0.1667, 0.1043], ["C", 0.1667, 0.6667, 0.1173], ["C", 0.3333, 0.0, 0.1173], ["C", 0.1667, 0.1667, 0.1173], ["C", 0.3333, 0.5, 0.1173], ["C", 0.5, 0.8333, 0.1173], ["C", 0.5, 0.3333, 0.1173], ["C", 0.6667, 0.6667, 0.1173], ["C", 0.8333, 0.0, 0.1173], ["C", 0.6667, 0.1667, 0.1173], ["C", 0.8333, 0.5, 0.1173], ["C", 0.0, 0.8333, 0.1173], ["C", 0.0, 0.3333, 0.1173], ["Si", 0.1667, 0.6667, 0.1564], ["Si", 0.3333, 0.0, 0.1564], ["Si", 0.1667, 0.1667, 0.1564], ["Si", 0.3333, 0.5, 0.1564], ["Si", 0.5, 0.8333, 0.1564], ["Si", 0.5, 0.3333, 0.1564], ["Si", 0.6667, 0.6667, 0.1564], ["Si", 0.8333, 0.0, 0.1564], ["Si", 0.6667, 0.1667, 0.1564], ["Si", 0.8333, 0.5, 0.1564], ["Si", 0.0, 0.8333, 0.1564], ["Si", 0.0, 0.3333, 0.1564], ["C", 1.0, 0.5, 0.1694], ["C", 0.1667, 0.8333, 0.1694], ["C", 0.0, 0.0, 0.1694], ["C", 0.1667, 0.3333, 0.1694], ["C", 0.3333, 0.6667, 0.1694], ["C", 0.3333, 0.1667, 0.1694], ["C", 0.5, 0.5, 0.1694], ["C", 0.6667, 0.8333, 0.1694], ["C", 0.5, 1.0, 0.1694], ["C", 0.6667, 0.3333, 0.1694], ["C", 0.8333, 0.6667, 0.1694], ["C", 0.8333, 0.1667, 0.1694], ["Si", 1.0, 0.5, 0.2086], ["Si", 0.1667, 0.8333, 0.2086], ["Si", 0.0, 0.0, 0.2086], ["Si", 0.1667, 0.3333, 0.2086], ["Si", 0.3333, 0.6667, 0.2086], ["Si", 0.3333, 0.1667, 0.2086], ["Si", 0.5, 0.5, 0.2086], ["Si", 0.6667, 0.8333, 0.2086], ["Si", 0.5, 1.0, 0.2086], ["Si", 0.6667, 0.3333, 0.2086], ["Si", 0.8333, 0.6667, 0.2086], ["Si", 0.8333, 0.1667, 0.2086], ["C", 0.1667, 0.6667, 0.2216], ["C", 0.3333, 0.0, 0.2216], ["C", 0.1667, 0.1667, 0.2216], ["C", 0.3333, 0.5, 0.2216], ["C", 0.5, 0.8333, 0.2216], ["C", 0.5, 0.3333, 0.2216], ["C", 0.6667, 0.6667, 0.2216], ["C", 0.8333, 0.0, 0.2216], ["C", 0.6667, 0.1667, 0.2216], ["C", 0.8333, 0.5, 0.2216], ["C", 0.0, 0.8333, 0.2216], ["C", 0.0, 0.3333, 0.2216], ["H", 0.1667, 0.6667, 0.2438], ["H", 0.3333, 0.0, 0.2438], ["H", 0.1667, 0.1667, 0.2438], ["H", 0.3333, 0.5, 0.2438], ["H", 0.5, 0.8333, 0.2438], ["H", 0.5, 0.3333, 0.2438], ["H", 0.6667, 0.6667, 0.2438], ["H", 0.8333, 0.0, 0.2438], ["H", 0.6667, 0.1667, 0.2438], ["H", 0.8333, 0.5, 0.2438], ["H", 0.0, 0.8333, 0.2438], ["H", 0.0, 0.3333, 0.2438], ["O", 0.4583, 0.4415, 0.7385], ["O", 0.9975, 0.0194, 0.9648], ["O", 0.453, 0.7945, 0.6467], ["O", 0.1073, 0.2745, 0.7246], ["Sr", 0.7217, 0.2713, 0.806], ["O", 0.7101, 0.4045, 0.8457], ["Mg", 0.5077, 0.3633, 0.8414], ["Mg", 0.0102, 0.1768, 0.6192], ["O", 0.701, 0.1436, 0.6508], ["O", 0.2706, 0.2962, 0.9227], ["O", 0.9122, 0.5767, 0.8898], ["O", 0.8383, 0.1649, 0.6018], ["O", 0.9472, 0.1212, 0.8808], ["O", 0.2829, 0.8686, 0.7758], ["Mg", 0.5418, 0.4734, 0.6984], ["O", 0.6995, 0.1875, 0.9096], ["Mg", 0.2507, 0.1872, 0.812], ["Mg", 0.3333, 0.0031, 0.6201], ["O", 0.3322, 0.1606, 0.6012], ["O", 0.9959, 0.5745, 0.7211], ["O", 0.4971, 0.8108, 0.875], ["O", 0.2687, 0.1616, 0.7661], ["O", 0.2694, 0.0025, 0.6578], ["Mg", 0.6983, 0.4988, 0.8843], ["Sr", 0.8633, 0.5195, 0.938], ["O", 0.4308, 0.9879, 0.7251], ["O", 0.7473, 0.8231, 0.8484], ["Mg", 0.2794, 0.7788, 0.8106], ["Mg", 0.3901, 0.0663, 0.759], ["Sr", 0.7697, 0.4925, 0.743], ["O", 0.706, 0.6819, 0.717], ["O", 0.977, 0.3945, 0.6616], ["O", 0.3473, 0.2586, 0.6919], ["Mg", 0.172, 0.0905, 0.6781], ["O", 0.5085, 0.5224, 0.6044], ["O", 0.6594, 0.3364, 0.9669], ["Mg", 0.8258, 0.3124, 0.6243], ["O", 0.7464, 0.7951, 0.9089], ["O", 0.1734, 0.8309, 0.6024], ["Mg", 0.3737, 0.808, 0.7461], ["Sr", 0.8139, 0.669, 0.8257], ["O", 0.5006, 0.0001, 0.9661], ["O", 0.2368, 0.5105, 0.7723], ["O", 0.9847, 0.4835, 0.6021], ["O", 0.1693, 0.8396, 0.9663], ["O", 0.7849, 0.0589, 0.7036], ["Sr", 0.0494, 0.8957, 0.7684], ["Mg", 0.5998, 0.7057, 0.8799], ["O", 0.1444, 0.296, 0.8225], ["O", 0.0409, 0.4967, 0.9662], ["O", 0.6624, 0.8279, 0.9651], ["O", 0.0406, 0.946, 0.7057], ["Sr", 0.2242, 0.3039, 0.8745], ["O", 0.3784, 0.6825, 0.825], ["Mg", 0.2997, 0.6754, 0.8639], ["Sr", 0.6984, 0.0816, 0.7468], ["Sr", 0.5202, 0.149, 0.683], ["Mg", 0.1014, 0.7541, 0.886], ["O", 0.5711, 0.2424, 0.768], ["O", 0.0759, 0.9815, 0.8156], ["Sr", 0.3401, 0.3241, 0.6338], ["Mg", 0.3087, 0.4908, 0.8087], ["Sr", 0.7118, 0.5298, 0.639], ["O", 0.6765, 0.3408, 0.6044], ["O", 0.2916, 0.6389, 0.7195], ["Mg", 0.332, 0.8603, 0.9457], ["Sr", 0.5811, 0.8029, 0.6906], ["Sr", 0.8154, 0.0275, 0.9298], ["O", 0.0068, 0.0215, 0.5998], ["O", 0.8086, 0.6832, 0.7771], ["O", 0.2812, 0.8714, 0.9092], ["O", 0.4855, 0.5138, 0.9661], ["O", 0.3471, 0.1628, 0.8468], ["O", 0.4684, 0.5328, 0.6651], ["O", 0.8283, 0.6767, 0.9666], ["O", 0.1739, 0.5053, 0.887], ["O", 0.2088, 0.794, 0.8478], ["Mg", 0.7264, 0.7812, 0.7531], ["O", 0.3505, 0.1751, 0.9657], ["Mg", 0.4661, 0.3469, 0.7719], ["Sr", 0.9884, 0.8587, 0.6326], ["O", 0.6668, 0.0532, 0.8283], ["Mg", 0.4577, 0.3529, 0.9413], ["Mg", 0.1791, 0.9654, 0.8476], ["O", 0.0686, 0.9179, 0.8815], ["Mg", 0.6743, 0.6702, 0.9423], ["O", 0.1732, 0.3463, 0.6024], ["Mg", 0.9012, 0.4933, 0.6851], ["Mg", 0.0883, 0.4921, 0.7433], ["Mg", 0.5607, 0.6939, 0.6332], ["Mg", 0.4012, 0.5838, 0.7465], ["Sr", 0.1639, 0.0273, 0.9303], ["O", 0.8825, 0.9938, 0.7576], ["O", 0.6555, 0.8425, 0.6025], ["Mg", 0.615, 0.9745, 0.6259], ["O", 0.547, 0.793, 0.7531], ["Sr", 0.0553, 0.2463, 0.774], ["Sr", 0.1792, 0.8017, 0.6966], ["O", 0.8959, 0.337, 0.7664], ["Sr", 0.9078, 0.0693, 0.831], ["Sr", 0.899, 0.3442, 0.877], ["Sr", 0.1961, 0.6398, 0.6264], ["Mg", 0.8586, 0.7653, 0.6893], ["Mg", 0.8874, 0.9098, 0.8807], ["O", 0.4315, 0.3967, 0.8073], ["Sr", 0.2296, 0.4848, 0.9351], ["Mg", 0.8737, 0.1799, 0.6714], ["O", 0.0602, 0.1685, 0.658], ["O", 0.4904, 0.0011, 0.6009], ["Mg", 0.6512, 0.1758, 0.9478], ["O", 0.8396, 0.675, 0.6015], ["O", 0.5326, 0.5107, 0.8672], ["O", 0.9606, 0.6791, 0.6674], ["O", 0.6879, 0.4103, 0.6905], ["Sr", 0.2096, 0.4315, 0.6851], ["Mg", 0.9537, 0.0629, 0.7193], ["Sr", 0.4968, 0.0335, 0.8776], ["Mg", 0.5766, 0.8455, 0.8364], ["O", 0.6334, 0.4861, 0.9219], ["O", 0.8193, 0.179, 0.9667], ["O", 0.7487, 0.7754, 0.657], ["Mg", 0.281, 0.2581, 0.7291]]}, "structure_after_r2scan": {"lattice_angstrom": [[9.228, 5.328, 0.0], [-9.228, 5.328, 0.0], [0.0, 0.0, 48.287]], "sites_fractional": [["Si", 0.9922, 0.4912, 0.5686], ["Si", 0.1656, 0.8329, 0.5679], ["Si", 0.0014, 0.002, 0.5663], ["Si", 0.1666, 0.334, 0.568], ["Si", 0.3344, 0.6675, 0.56], ["Si", 0.3328, 0.1659, 0.5676], ["Si", 0.5059, 0.5044, 0.5699], ["Si", 0.6679, 0.8327, 0.5688], ["Si", 0.4984, 0.0017, 0.5672], ["Si", 0.6674, 0.3331, 0.5698], ["Si", 0.835, 0.6669, 0.5681], ["Si", 0.8329, 0.1629, 0.5671], ["C", 0.1634, 0.6629, 0.5555], ["C", 0.3317, 0.9986, 0.5541], ["C", 0.169, 0.1698, 0.554], ["C", 0.336, 0.5004, 0.5553], ["C", 0.5013, 0.8349, 0.5543], ["C", 0.5012, 0.3352, 0.556], ["C", 0.6676, 0.6675, 0.5551], ["C", 0.8315, 0.9974, 0.554], ["C", 0.6668, 0.1667, 0.555], ["C", 0.8322, 0.4987, 0.5548], ["C", 0.0014, 0.8336, 0.5544], ["C", 0.9998, 0.3314, 0.5544], ["Si", 0.1651, 0.6658, 0.515], ["Si", 0.3327, 0.0002, 0.5155], ["Si", 0.1669, 0.1672, 0.5155], ["Si", 0.334, 0.4991, 0.515], ["Si", 0.5011, 0.8342, 0.5148], ["Si", 0.5012, 0.3343, 0.5164], ["Si", 0.6672, 0.6666, 0.5161], ["Si", 0.8328, 0.9991, 0.5155], ["Si", 0.6667, 0.1674, 0.5159], ["Si", 0.8324, 0.4989, 0.516], ["Si", 0.0003, 0.8336, 0.5157], ["Si", 0.9993, 0.3323, 0.5157], ["C", 0.1667, 0.5, 0.5025], ["C", 0.3333, 0.8333, 0.5025], ["C", 0.1667, 1.0, 0.5025], ["C", 0.3333, 0.3333, 0.5025], ["C", 0.5, 0.6667, 0.5025], ["C", 0.5, 0.1667, 0.5025], ["C", 0.6667, 0.5, 0.5025], ["C", 0.8333, 0.8333, 0.5025], ["C", 0.6667, 1.0, 0.5025], ["C", 0.8333, 0.3333, 0.5025], ["C", 0.0, 0.6667, 0.5025], ["C", 0.0, 0.1667, 0.5025], ["Si", 0.1667, 0.5, 0.4632], ["Si", 0.3333, 0.8333, 0.4632], ["Si", 0.1667, 1.0, 0.4632], ["Si", 0.3333, 0.3333, 0.4632], ["Si", 0.5, 0.6667, 0.4632], ["Si", 0.5, 0.1667, 0.4632], ["Si", 0.6667, 0.5, 0.4632], ["Si", 0.8333, 0.8333, 0.4632], ["Si", 0.6667, 1.0, 0.4632], ["Si", 0.8333, 0.3333, 0.4632], ["Si", 0.0, 0.6667, 0.4632], ["Si", 0.0, 0.1667, 0.4632], ["C", 0.1667, 0.6667, 0.4502], ["C", 0.3333, 0.0, 0.4502], ["C", 0.1667, 0.1667, 0.4502], ["C", 0.3333, 0.5, 0.4502], ["C", 0.5, 0.8333, 0.4502], ["C", 0.5, 0.3333, 0.4502], ["C", 0.6667, 0.6667, 0.4502], ["C", 0.8333, 0.0, 0.4502], ["C", 0.6667, 0.1667, 0.4502], ["C", 0.8333, 0.5, 0.4502], ["C", 0.0, 0.8333, 0.4502], ["C", 0.0, 0.3333, 0.4502], ["Si", 0.1667, 0.6667, 0.4111], ["Si", 0.3333, 0.0, 0.4111], ["Si", 0.1667, 0.1667, 0.4111], ["Si", 0.3333, 0.5, 0.4111], ["Si", 0.5, 0.8333, 0.4111], ["Si", 0.5, 0.3333, 0.4111], ["Si", 0.6667, 0.6667, 0.4111], ["Si", 0.8333, 0.0, 0.4111], ["Si", 0.6667, 0.1667, 0.4111], ["Si", 0.8333, 0.5, 0.4111], ["Si", 0.0, 0.8333, 0.4111], ["Si", 0.0, 0.3333, 0.4111], ["C", 1.0, 0.5, 0.3982], ["C", 0.1667, 0.8333, 0.3982], ["C", 0.0, 0.0, 0.3982], ["C", 0.1667, 0.3333, 0.3982], ["C", 0.3333, 0.6667, 0.3982], ["C", 0.3333, 0.1667, 0.3982], ["C", 0.5, 0.5, 0.3982], ["C", 0.6667, 0.8333, 0.3982], ["C", 0.5, 1.0, 0.3982], ["C", 0.6667, 0.3333, 0.3982], ["C", 0.8333, 0.6667, 0.3982], ["C", 0.8333, 0.1667, 0.3982], ["Si", 1.0, 0.5, 0.359], ["Si", 0.1667, 0.8333, 0.359], ["Si", 0.0, 0.0, 0.359], ["Si", 0.1667, 0.3333, 0.359], ["Si", 0.3333, 0.6667, 0.359], ["Si", 0.3333, 0.1667, 0.359], ["Si", 0.5, 0.5, 0.359], ["Si", 0.6667, 0.8333, 0.359], ["Si", 0.5, 1.0, 0.359], ["Si", 0.6667, 0.3333, 0.359], ["Si", 0.8333, 0.6667, 0.359], ["Si", 0.8333, 0.1667, 0.359], ["C", 0.1667, 0.6667, 0.3459], ["C", 0.3333, 0.0, 0.3459], ["C", 0.1667, 0.1667, 0.3459], ["C", 0.3333, 0.5, 0.3459], ["C", 0.5, 0.8333, 0.3459], ["C", 0.5, 0.3333, 0.3459], ["C", 0.6667, 0.6667, 0.3459], ["C", 0.8333, 0.0, 0.3459], ["C", 0.6667, 0.1667, 0.3459], ["C", 0.8333, 0.5, 0.3459], ["C", 0.0, 0.8333, 0.3459], ["C", 0.0, 0.3333, 0.3459], ["H", 0.1667, 0.6667, 0.3237], ["H", 0.3333, 0.0, 0.3237], ["H", 0.1667, 0.1667, 0.3237], ["H", 0.3333, 0.5, 0.3237], ["H", 0.5, 0.8333, 0.3237], ["H", 0.5, 0.3333, 0.3237], ["H", 0.6667, 0.6667, 0.3237], ["H", 0.8333, 0.0, 0.3237], ["H", 0.6667, 0.1667, 0.3237], ["H", 0.8333, 0.5, 0.3237], ["H", 0.0, 0.8333, 0.3237], ["H", 0.0, 0.3333, 0.3237], ["Si", 0.0115, 0.4993, 0.9984], ["Si", 0.1647, 0.8363, 0.9994], ["Si", 0.9951, 0.0002, 0.9972], ["Si", 0.1627, 0.3282, 0.0075], ["Si", 0.3322, 0.6691, 0.0081], ["Si", 0.3387, 0.1667, 0.9983], ["Si", 0.5003, 0.5013, 0.9988], ["Si", 0.6664, 0.8297, 0.9977], ["Si", 0.4984, 0.0003, 0.0], ["Si", 0.6659, 0.3345, 0.9996], ["Si", 0.8338, 0.669, 0.999], ["Si", 0.8284, 0.1643, 0.999], ["C", 0.1661, 0.669, 0.0137], ["C", 0.3328, 0.9997, 0.0131], ["C", 0.168, 0.1643, 0.012], ["C", 0.3312, 0.4994, 0.0131], ["C", 0.5014, 0.8336, 0.0128], ["C", 0.4997, 0.3358, 0.0128], ["C", 0.6649, 0.6652, 0.0128], ["C", 0.8302, 0.9988, 0.012], ["C", 0.6644, 0.1663, 0.0132], ["C", 0.8397, 0.5008, 0.0112], ["C", 0.9993, 0.8361, 0.0124], ["C", 0.9974, 0.3297, 0.0135], ["Si", 0.1656, 0.6676, 0.053], ["Si", 0.3336, 0.0007, 0.0518], ["Si", 0.1664, 0.165, 0.0522], ["Si", 0.3337, 0.4997, 0.0537], ["Si", 0.501, 0.8344, 0.0527], ["Si", 0.5009, 0.3339, 0.0516], ["Si", 0.6673, 0.6663, 0.0515], ["Si", 0.8324, 0.9986, 0.0511], ["Si", 0.6657, 0.1664, 0.0518], ["Si", 0.8347, 0.5002, 0.051], ["Si", 0.9994, 0.8342, 0.0513], ["Si", 0.998, 0.3318, 0.0528], ["C", 0.1667, 0.5, 0.0651], ["C", 0.3333, 0.8333, 0.0651], ["C", 0.1667, 1.0, 0.0651], ["C", 0.3333, 0.3333, 0.0651], ["C", 0.5, 0.6667, 0.0651], ["C", 0.5, 0.1667, 0.0651], ["C", 0.6667, 0.5, 0.0651], ["C", 0.8333, 0.8333, 0.0651], ["C", 0.6667, 1.0, 0.0651], ["C", 0.8333, 0.3333, 0.0651], ["C", 0.0, 0.6667, 0.0651], ["C", 0.0, 0.1667, 0.0651], ["Si", 0.1667, 0.5, 0.1043], ["Si", 0.3333, 0.8333, 0.1043], ["Si", 0.1667, 1.0, 0.1043], ["Si", 0.3333, 0.3333, 0.1043], ["Si", 0.5, 0.6667, 0.1043], ["Si", 0.5, 0.1667, 0.1043], ["Si", 0.6667, 0.5, 0.1043], ["Si", 0.8333, 0.8333, 0.1043], ["Si", 0.6667, 1.0, 0.1043], ["Si", 0.8333, 0.3333, 0.1043], ["Si", 0.0, 0.6667, 0.1043], ["Si", 0.0, 0.1667, 0.1043], ["C", 0.1667, 0.6667, 0.1173], ["C", 0.3333, 0.0, 0.1173], ["C", 0.1667, 0.1667, 0.1173], ["C", 0.3333, 0.5, 0.1173], ["C", 0.5, 0.8333, 0.1173], ["C", 0.5, 0.3333, 0.1173], ["C", 0.6667, 0.6667, 0.1173], ["C", 0.8333, 0.0, 0.1173], ["C", 0.6667, 0.1667, 0.1173], ["C", 0.8333, 0.5, 0.1173], ["C", 0.0, 0.8333, 0.1173], ["C", 0.0, 0.3333, 0.1173], ["Si", 0.1667, 0.6667, 0.1564], ["Si", 0.3333, 0.0, 0.1564], ["Si", 0.1667, 0.1667, 0.1564], ["Si", 0.3333, 0.5, 0.1564], ["Si", 0.5, 0.8333, 0.1564], ["Si", 0.5, 0.3333, 0.1564], ["Si", 0.6667, 0.6667, 0.1564], ["Si", 0.8333, 0.0, 0.1564], ["Si", 0.6667, 0.1667, 0.1564], ["Si", 0.8333, 0.5, 0.1564], ["Si", 0.0, 0.8333, 0.1564], ["Si", 0.0, 0.3333, 0.1564], ["C", 1.0, 0.5, 0.1694], ["C", 0.1667, 0.8333, 0.1694], ["C", 0.0, 0.0, 0.1694], ["C", 0.1667, 0.3333, 0.1694], ["C", 0.3333, 0.6667, 0.1694], ["C", 0.3333, 0.1667, 0.1694], ["C", 0.5, 0.5, 0.1694], ["C", 0.6667, 0.8333, 0.1694], ["C", 0.5, 1.0, 0.1694], ["C", 0.6667, 0.3333, 0.1694], ["C", 0.8333, 0.6667, 0.1694], ["C", 0.8333, 0.1667, 0.1694], ["Si", 1.0, 0.5, 0.2086], ["Si", 0.1667, 0.8333, 0.2086], ["Si", 0.0, 0.0, 0.2086], ["Si", 0.1667, 0.3333, 0.2086], ["Si", 0.3333, 0.6667, 0.2086], ["Si", 0.3333, 0.1667, 0.2086], ["Si", 0.5, 0.5, 0.2086], ["Si", 0.6667, 0.8333, 0.2086], ["Si", 0.5, 1.0, 0.2086], ["Si", 0.6667, 0.3333, 0.2086], ["Si", 0.8333, 0.6667, 0.2086], ["Si", 0.8333, 0.1667, 0.2086], ["C", 0.1667, 0.6667, 0.2216], ["C", 0.3333, 0.0, 0.2216], ["C", 0.1667, 0.1667, 0.2216], ["C", 0.3333, 0.5, 0.2216], ["C", 0.5, 0.8333, 0.2216], ["C", 0.5, 0.3333, 0.2216], ["C", 0.6667, 0.6667, 0.2216], ["C", 0.8333, 0.0, 0.2216], ["C", 0.6667, 0.1667, 0.2216], ["C", 0.8333, 0.5, 0.2216], ["C", 0.0, 0.8333, 0.2216], ["C", 0.0, 0.3333, 0.2216], ["H", 0.1667, 0.6667, 0.2438], ["H", 0.3333, 0.0, 0.2438], ["H", 0.1667, 0.1667, 0.2438], ["H", 0.3333, 0.5, 0.2438], ["H", 0.5, 0.8333, 0.2438], ["H", 0.5, 0.3333, 0.2438], ["H", 0.6667, 0.6667, 0.2438], ["H", 0.8333, 0.0, 0.2438], ["H", 0.6667, 0.1667, 0.2438], ["H", 0.8333, 0.5, 0.2438], ["H", 0.0, 0.8333, 0.2438], ["H", 0.0, 0.3333, 0.2438], ["O", 0.4552, 0.4185, 0.7381], ["O", 0.9967, 0.0164, 0.9643], ["O", 0.4493, 0.7829, 0.6462], ["O", 0.1078, 0.2381, 0.723], ["Sr", 0.7289, 0.2576, 0.8047], ["O", 0.7014, 0.3635, 0.848], ["Mg", 0.5012, 0.3262, 0.8435], ["Mg", 0.0085, 0.1712, 0.6184], ["O", 0.7009, 0.1309, 0.6503], ["O", 0.2768, 0.2796, 0.92], ["O", 0.9151, 0.5539, 0.8913], ["O", 0.8373, 0.1588, 0.601], ["O", 0.9406, 0.1019, 0.8795], ["O", 0.2756, 0.8395, 0.7752], ["Mg", 0.5387, 0.4549, 0.6974], ["O", 0.6894, 0.1626, 0.9096], ["Mg", 0.2509, 0.1604, 0.8106], ["Mg", 0.3299, 0.9943, 0.6193], ["O", 0.3311, 0.1551, 0.601], ["O", 0.992, 0.5676, 0.7208], ["O", 0.4928, 0.7927, 0.8742], ["O", 0.2713, 0.1408, 0.7663], ["O", 0.2644, 0.9817, 0.6572], ["Mg", 0.7037, 0.4805, 0.8842], ["Sr", 0.8676, 0.515, 0.9392], ["O", 0.4259, 0.9658, 0.7248], ["O", 0.7416, 0.8048, 0.8474], ["Mg", 0.2719, 0.7461, 0.8095], ["Mg", 0.3873, 0.0413, 0.7596], ["Sr", 0.7606, 0.4665, 0.7414], ["O", 0.7032, 0.6588, 0.7153], ["O", 0.978, 0.38, 0.6618], ["O", 0.3505, 0.2397, 0.6906], ["Mg", 0.1706, 0.0751, 0.6772], ["O", 0.5065, 0.5148, 0.6039], ["O", 0.6558, 0.329, 0.9662], ["Mg", 0.8197, 0.2995, 0.6237], ["O", 0.7428, 0.7834, 0.9085], ["O", 0.1691, 0.8248, 0.6018], ["Mg", 0.3709, 0.7854, 0.7455], ["Sr", 0.7203, 0.6056, 0.8217], ["O", 0.5, 0.992, 0.9662], ["O", 0.2347, 0.4919, 0.7725], ["O", 0.9833, 0.477, 0.6021], ["O", 0.1678, 0.8295, 0.9662], ["O", 0.7819, 0.0378, 0.7032], ["Sr", 0.0383, 0.8617, 0.7694], ["Mg", 0.5978, 0.6884, 0.8796], ["O", 0.1512, 0.2722, 0.8205], ["O", 0.0574, 0.5005, 0.9663], ["O", 0.6535, 0.8181, 0.9646], ["O", 0.0357, 0.9217, 0.7033], ["Sr", 0.2053, 0.2661, 0.8726], ["O", 0.3814, 0.66, 0.824], ["Mg", 0.2976, 0.651, 0.8627], ["Sr", 0.696, 0.0567, 0.7471], ["Sr", 0.5187, 0.1304, 0.6823], ["Mg", 0.0974, 0.7354, 0.8855], ["O", 0.5714, 0.2191, 0.7672], ["O", 0.0771, 0.9631, 0.814], ["Sr", 0.3354, 0.317, 0.6332], ["Mg", 0.312, 0.4671, 0.8083], ["Sr", 0.7085, 0.5181, 0.6373], ["O", 0.6748, 0.3331, 0.6036], ["O", 0.2805, 0.6138, 0.7198], ["Mg", 0.3318, 0.8675, 0.945], ["Sr", 0.5771, 0.782, 0.6898], ["Sr", 0.807, 0.0127, 0.9294], ["O", 0.0062, 0.0163, 0.5993], ["O", 0.7928, 0.6522, 0.7752], ["O", 0.278, 0.8591, 0.9085], ["O", 0.4775, 0.5038, 0.9656], ["O", 0.3402, 0.1321, 0.8462], ["O", 0.4619, 0.5195, 0.6654], ["O", 0.8271, 0.6736, 0.966], ["O", 0.174, 0.4774, 0.8849], ["O", 0.2056, 0.7672, 0.8472], ["Mg", 0.7208, 0.7559, 0.7512], ["O", 0.3465, 0.1649, 0.9653], ["Mg", 0.4673, 0.3247, 0.7715], ["Sr", 0.9825, 0.8547, 0.6324], ["O", 0.6704, 0.0302, 0.8224], ["Mg", 0.4611, 0.3419, 0.9411], ["Mg", 0.1689, 0.9346, 0.846], ["O", 0.0649, 0.9001, 0.8808], ["Mg", 0.6713, 0.6603, 0.9419], ["O", 0.1718, 0.3404, 0.6018], ["Mg", 0.9006, 0.4785, 0.6847], ["Mg", 0.0854, 0.4898, 0.7448], ["Mg", 0.5545, 0.6815, 0.6323], ["Mg", 0.3948, 0.5593, 0.746], ["Sr", 0.1568, 0.016, 0.9295], ["O", 0.8792, 0.968, 0.757], ["O", 0.6526, 0.8339, 0.602], ["Mg", 0.6093, 0.9618, 0.6256], ["O", 0.5433, 0.769, 0.7511], ["Sr", 0.0573, 0.2278, 0.7716], ["Sr", 0.1796, 0.7927, 0.6972], ["O", 0.9001, 0.3249, 0.7644], ["Sr", 0.9056, 0.0417, 0.8278], ["Sr", 0.8904, 0.32, 0.877], ["Sr", 0.1592, 0.6344, 0.6324], ["Mg", 0.8562, 0.7407, 0.6881], ["Mg", 0.8825, 0.8912, 0.8795], ["O", 0.4528, 0.3858, 0.8077], ["Sr", 0.2288, 0.4615, 0.9318], ["Mg", 0.871, 0.1626, 0.6714], ["O", 0.0582, 0.1523, 0.6569], ["O", 0.4898, 0.9956, 0.6006], ["Mg", 0.6521, 0.1682, 0.948], ["O", 0.8391, 0.6702, 0.6011], ["O", 0.548, 0.4997, 0.8645], ["O", 0.9675, 0.6613, 0.6646], ["O", 0.6877, 0.395, 0.6888], ["Sr", 0.2042, 0.4104, 0.6857], ["Mg", 0.9487, 0.0339, 0.7185], ["Sr", 0.4858, 0.014, 0.8777], ["Mg", 0.5738, 0.8313, 0.8357], ["O", 0.6345, 0.4781, 0.9213], ["O", 0.8236, 0.1783, 0.966], ["O", 0.7451, 0.7563, 0.6563], ["Mg", 0.2839, 0.2314, 0.7282]]}, "definitions": "The barrier for holes is the channel's valence edge less the insulator's, and that for electrons is the insulator's conduction edge less the channel's. By our own rule, the glass's valence edge passes over one filled level for every 20 anions, which in oxides usually puts it 0.2 to 0.7 eV under the highest, and with nitrogen can put it further. Its conduction edge passes over up to as many empty levels that are spread over fewer than ten atoms.", "run_times": ["r²SCAN and HSE06 on the channel's crystal (8 atoms): 8 s on 16 vCPUs (Intel Xeon).", "melt, quench and vibrations of the glass with PET-MAD, 6 runs (120 atoms): 2,006 to 2,578 s each on 4 vCPUs (AMD EPYC).", "r²SCAN relaxation of the glass in the DFT code, 6 runs (120 atoms): 99 to 518 s each on 16 vCPUs (AMD EPYC, Intel Xeon).", "levels of the glass in the DFT code, once with HSE06 and twice with dielectric-dependent PBE0, 6 runs (120 atoms): 334 to 900 s each on 16 vCPUs (AMD EPYC, Intel Xeon).", "melt and quench of the insulator on the channel with PET-MAD, 10 runs (290 atoms): 905 to 1,876 s each on 16 vCPUs (AMD EPYC, Intel Xeon).", "r²SCAN relaxation of the stack in the DFT code, 10 runs (386 atoms): 209 to 1,220 s each on 16 vCPUs (AMD EPYC, Intel Xeon)."]}